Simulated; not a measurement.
{"formula": "SrPd2In2", "space_group": "P4/nmm", "property": "orbital make-up of the electronic states", "method": {"name": "r²SCAN, with Löwdin's projections of the states", "program": "our DFT code", "known_error": "In our tests on 61 crystals, our DFT code and VASP agreed within 0.05 eV on a centre and 1 point on a share nine times in ten, but another choice of orbitals often changes a share by 10 to 60% of itself, and typically moves a centre by 0.1 eV, or by 0.3 for an early metal's d and 0.7 for a metal's p."}, "notes": ["Our DFT code projects the states on free atoms' orbitals, made orthogonal by Löwdin's method, and our own script averages over energy, so counts and shares are approximate.", "A shell's centre is the mean energy of the middle 80% of its filled states, over all its element's atoms, and its marks are the means around their 10% and 90% points. Its count includes its share of the bonds, so a formally empty shell has one too.", "Energies are from the Fermi level, and states are counted down to −12 eV, or −17 for In 5s and In 5p. A shell may have gaps between its marks, so its centre is a mean and needn't be a level. Weight in a distant band can pull a mark far out, and the centre too.", "Densities of states are of both spins, and are converged to about 5%, except beside narrow peaks and in dips. Those at the Fermi level are averaged over about 0.1 eV, so beside a steep edge they take in its tail.", "The rest of the states lies in shells that aren't named, such as most elements' outer s, or in no orbital, as between the atoms. Most metals' empty p shells aren't projected on, so their neighbours' counts and shares take in part of that weight.", "The empty d shell of Sr is projected on for the shares, and not for the counts.", "The d shell of Sr is wide enough to take in part of the neighbours' states, so its weight at the Fermi level can be too high.", "These states are calculated without spin–orbit coupling, which would split In 5p."], "structure": {"origin_choice": 2, "cell": {"a": 4.756, "c": 10.393}, "sites": [["Sr", "2c", 0.25, 0.25, 0.2371], ["Pd", "2a", 0.75, 0.25, 0], ["Pd", "2c", 0.25, 0.25, 0.6263], ["In", "2b", 0.75, 0.25, 0.5], ["In", "2c", 0.25, 0.25, 0.8808]], "relaxed_in": "r²SCAN", "starting_structure": "a calculated one from the Alexandria database"}, "values": {"filled_shells": {"Pd 4d": {"electrons_per_atom": 9.4, "centre_eV": -3.02, "lower_mark_eV": -4.0, "upper_mark_eV": -2.1}, "In 5s": {"electrons_per_atom": 1.3, "centre_eV": -5.64, "lower_mark_eV": -7.4, "upper_mark_eV": -1.4}, "In 5p": {"electrons_per_atom": 2.2, "centre_eV": -2.42, "lower_mark_eV": -5.2, "upper_mark_eV": -0.3}}, "states_at_the_fermi_level_per_eV_per_atom": 0.48, "mean_states_per_eV_per_atom_in_ranges_from_the_fermi_level": {"−1.5 to 0 eV": 0.41, "−0.3 to 0 eV": 0.49, "0 to 0.3 eV": 0.45, "0 to 1.5 eV": 0.45}, "shares_at_the_fermi_level_percent": {"In 5p": 49, "Sr 4d": 19, "Pd 4d": 18, "In 5s": 6, "the rest": 8}, "states_at_the_fermi_level_per_eV_per_atom_of_its_element": {"Sr 4d": 0.45, "Pd 4d": 0.21, "In 5s": 0.076, "In 5p": 0.58}}, "ground_state": {"method": "r²SCAN", "program": "our DFT code", "energy_above_hull_meV_per_atom": 23, "magnetic_order": "none"}, "notes_on_the_results": {"notes": ["Within 1.5 eV of the Fermi level the density of states, per eV and atom and averaged over about 0.1 eV, is highest (0.53) at +0.65 eV. Within 1.5 eV of the Fermi level it is lowest (0.28) at −1.00 eV."]}, "run_times": {"this_property": ["Our DFT code, r²SCAN single point with density of states, 2 runs (10 atoms, 256 k-points, 1,372-point k-mesh for the density of states): 21 to 28 s each on 16 vCPUs (AMD EPYC).", "Of these, the runs added for the analysis of the shells (methods run: r²SCAN) used 5.6 vCPU-minutes.", "Of these, the runs added for the analysis of the Fermi level (methods run: r²SCAN) used 7.5 vCPU-minutes.", "A calculation may also rest on runs that weren't added for it."]}}